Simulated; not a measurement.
{"formula": "CaRuSb2", "space_group": "P4/nmm", "property": "relaxed structure and formation energy", "method": {"name": "r²SCAN", "program": "dft", "known_error": "On compounds other than oxides and halides in our tests, it missed measured formation enthalpies by 0.06 eV per atom and volumes by 1.6% on average. Its competing phases and elements may have used any of our builds. Put on one zero, their energies agreed within 0.13 meV per atom in nine of ten, but about one magnetic run in fifty ended in another state."}, "notes": ["A learned potential took the relaxation's first steps, and DFT finished it. No distortion of lower symmetry was looked for, except any that an order of spins or orbitals brings, so the crystal may be unstable against one.", "The values with spin–orbit coupling rest on a further run, with no atom moved. All the others leave it out.", "The hull is built from a list of measured and predicted phases of these elements, in the same method. Most of those were relaxed by a learned potential and then loosely by DFT, which in a few left the potential's cell as it was.", "In our tests the cohesive energies of 22 transition metals missed by 0.4 eV per atom on average, and a compound carries its elements' errors in proportion.", "The states at the Fermi level are averaged over about 0.1 eV.", "A label such as Sb1 counts that element's sites, in the structure's order.", "The formation energy is relative to fcc Ca, hcp Ru and rhombohedral Sb.", "Our list of phases has no other structure of this formula, so none was compared."], "values": {"formation_energy_eV_per_atom": -0.591, "energy_above_hull_meV_per_atom": 73, "cohesive_energy_eV_per_atom": 3.96, "band_gap_eV": 0.0, "states_at_fermi_level_per_eV_per_atom": 0.43, "unenhanced_sommerfeld_coefficient_mJ_per_K2_per_mol_of_atoms": 1.01, "density_g_per_cm3": 6.55, "volume_Å3_per_atom": 24.37, "magnetic_order": "none", "formation_energy_with_spin_orbit_eV_per_atom": -0.59, "band_gap_with_spin_orbit_eV": 0.0, "states_at_fermi_level_with_spin_orbit_per_eV_per_atom": 0.46, "dimensions_of_bonding": 3, "is_polar": false, "nearest_neighbours_Å": {"Ru–Sb": 2.59, "Sb–Sb": 3.09, "Ca–Sb": 3.29}, "neighbours": {"Ca": "8 Sb (4 at 3.29 and 4 at 3.37 Å) and 4 Ru at 3.35 Å [1 more Sb at 3.94 Å]", "Ru": "4 Sb at 2.59 Å, 4 Ru at 3.09 Å and 4 Ca at 3.35 Å", "Sb1": "4 Sb at 3.09 Å and 4 Ca at 3.37 Å", "Sb2": "4 Ru at 2.59 Å and 4 Ca at 3.29 Å [1 more Ca at 3.94 Å]"}, "lowest_mixture_of_other_formulas": [{"formula": "Ca5Sb4", "space_group": "Cmce", "share_of_atoms": 0.45, "formation_energy_eV_per_atom": -1.189, "structure_is_by_analogy": true}, {"formula": "RuSb2", "space_group": "Pnnm", "share_of_atoms": 0.45, "formation_energy_eV_per_atom": -0.286, "structure_is_from": "the Materials Project"}, {"formula": "Ru", "share_of_atoms": 0.1}], "energy_above_that_mixture_meV_per_atom": 73}, "structure": {"origin_choice": 2, "cell": {"a": 4.367, "c": 10.224}, "sites": [["Ca", "2c", 0.25, 0.25, 0.2486], ["Ru", "2a", 0.75, 0.25, 0], ["Sb", "2b", 0.75, 0.25, 0.5], ["Sb", "2c", 0.25, 0.25, 0.863]], "relaxed_in": "r²SCAN", "before_relaxation": {"source": "a calculated one from the Alexandria database", "space_group": "P4/nmm", "origin_choice": 2, "cell": {"a": 4.396, "c": 10.164}, "sites": [["Ca", "2c", 0.25, 0.25, 0.2469], ["Ru", "2a", 0.75, 0.25, 0], ["Sb", "2b", 0.75, 0.25, 0.5], ["Sb", "2c", 0.25, 0.25, 0.8599]]}}, "notes_on_the_results": {"notes": ["No lower state came from starting with parallel or opposed spins."]}, "run_times": {"relaxation_and_ground_state": ["The learned potential PET-MAD, first guess at the structure, which DFT may not use (8 atoms): 12 s on 4 vCPUs (AMD EPYC).", "r²SCAN single point, 9 runs: from 8 s (8 atoms, 196 k-points, light settings) to 25 s (16 atoms, 98 k-points, spin-polarised, light settings) on 4 vCPUs (AMD EPYC), summing to 2.1 min.", "r²SCAN single point, 2 runs (16 atoms, spin-polarised, light settings): 11 s (100 k-points) and 16 s (96 k-points) on 16 vCPUs (AMD EPYC).", "r²SCAN relaxation (8 atoms, 196 k-points, 6 steps): 21 s on 4 vCPUs (AMD EPYC).", "r²SCAN relaxation (8 atoms, 432 k-points, 4 steps): 9 s on 16 vCPUs (AMD EPYC).", "r²SCAN single point with band energies (8 atoms, 256 k-points, bands at 115 k-points): 21 s on 4 vCPUs (AMD EPYC).", "r²SCAN single point with density of states (8 atoms, 147 k-points, 1,176-point k-mesh for the density of states): 15 s on 4 vCPUs (AMD EPYC).", "r²SCAN+SOC single point with density of states (8 atoms, 147 k-points, 1,176-point k-mesh for the density of states): 23 s on 16 vCPUs (AMD EPYC).", "Together these used 29 vCPU-minutes."]}}